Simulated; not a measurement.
{"formula": "Ba2Pd4AgIn3", "space_group": "P-4m2", "property": "relaxed structure and formation energy", "method": {"name": "r²SCAN", "program": "dft", "known_error": "On alloys and other crystals with few anions or none in our tests, it missed measured formation enthalpies by 0.05 eV per atom and volumes by 1.5% on average. Its competing phases and elements may have used any of our builds. Put on one zero, their energies agreed within 0.13 meV per atom in nine of ten, but about one magnetic run in fifty ended in another state."}, "notes": ["A learned potential took the relaxation's first steps, and DFT finished it. No distortion of lower symmetry was looked for, except any that an order of spins or orbitals brings, so the crystal may be unstable against one.", "The hull is built from a list of measured and predicted phases of these elements, in the same method. Most of those were relaxed by a learned potential and then loosely by DFT, which in a few left the potential's cell as it was.", "In our tests the cohesive energies of 22 transition metals missed by 0.4 eV per atom on average, and a compound carries its elements' errors in proportion.", "The states at the Fermi level are averaged over about 0.1 eV.", "A label such as Pd1 counts that element's sites, in the structure's order.", "The formation energy is relative to bcc Ba, fcc Pd (ferromagnetic in r²SCAN, unlike the real metal; the moments lower that metal by about 10 meV per Pd atom), fcc Ag and tetragonal In.", "Our list of phases has no other structure of this formula, so none was compared."], "structure": {"cell": {"a": 4.771, "c": 10.694}, "sites": [["Ba", "2g", 0, 0.5, 0.2469], ["Pd", "1a", 0, 0, 0], ["Pd", "1b", 0.5, 0.5, 0], ["Pd", "2g", 0, 0.5, 0.6308], ["Ag", "1c", 0.5, 0.5, 0.5], ["In", "1d", 0, 0, 0.5], ["In", "2g", 0, 0.5, 0.8834]], "relaxed_in": "r²SCAN", "before_relaxation": {"source": "a calculated one from the Alexandria database", "space_group": "P-4m2", "cell": {"a": 4.843, "c": 10.682}, "sites": [["Ba", "2g", 0, 0.5, 0.247], ["Pd", "1a", 0, 0, 0], ["Pd", "1b", 0.5, 0.5, 0], ["Pd", "2g", 0, 0.5, 0.63], ["Ag", "1c", 0.5, 0.5, 0.5], ["In", "1d", 0, 0, 0.5], ["In", "2g", 0, 0.5, 0.8836]]}}, "values": {"formation_energy_eV_per_atom": -0.593, "energy_above_hull_meV_per_atom": 49, "cohesive_energy_eV_per_atom": 3.65, "band_gap_eV": 0.0, "states_at_fermi_level_per_eV_per_atom": 0.48, "unenhanced_sommerfeld_coefficient_mJ_per_K2_per_mol_of_atoms": 1.13, "density_g_per_cm3": 7.86, "volume_Å3_per_atom": 24.34, "magnetic_order": "none", "dimensions_of_bonding": 3, "is_polar": false, "nearest_neighbours_Å": {"Pd–In": 2.69, "Pd–Ag": 2.77, "Ba–Pd": 3.56}, "neighbours": {"Ba": "8 Pd (4 at 3.56 and 4 at 3.62 Å), 2 Ag at 3.61 Å and 7 In (2 at 3.61, 4 at 3.65 and 1 at 3.89 Å)", "Pd1 and Pd2": "4 In at 2.69 Å, 4 Pd at 3.37 Å and 4 Ba at 3.56 Å", "Pd3": "3 In (1 at 2.70 and 2 at 2.77 Å), 2 Ag at 2.77 Å and 4 Ba at 3.62 Å", "Ag": "4 Pd at 2.77 Å, 4 In at 3.37 Å and 4 Ba at 3.61 Å [distorted cuboctahedron]", "In1": "4 Pd at 2.77 Å, 4 Ag at 3.37 Å and 4 Ba at 3.61 Å [distorted cuboctahedron]", "In2": "5 Pd (4 at 2.69 and 1 at 2.70 Å) and 5 Ba (4 at 3.65 and 1 at 3.89 Å)"}, "lowest_mixture_of_other_formulas": [{"formula": "BaPd3In2", "space_group": "P6mm", "share_of_atoms": 0.75, "formation_energy_eV_per_atom": -0.707, "structure_is_from": "our own calculations"}, {"formula": "BaAg2", "space_group": "P6/mmm", "share_of_atoms": 0.15, "formation_energy_eV_per_atom": -0.291, "structure_is_from": "the Materials Project"}, {"formula": "BaPdIn2", "space_group": "Cmcm", "share_of_atoms": 0.1, "formation_energy_eV_per_atom": -0.685, "structure_is_from": "the Materials Project"}], "energy_above_that_mixture_meV_per_atom": 49}, "notes_on_the_results": {"notes": ["The BaAg₂ in the mixture lies 7 meV per atom below a measured form, which is in space group Imma (COD 2009180).", "No lower state came from starting with parallel spins."]}, "run_times": {"relaxation_and_ground_state": ["The learned potential PET-MAD, first guess at the structure, which DFT may not use (10 atoms): 11 s on 4 vCPUs (AMD EPYC).", "r²SCAN single point, 5 runs (10 atoms): from 16 s (128 k-points, light settings) to 34 s (384 k-points) on 4 vCPUs (AMD EPYC), summing to 2.2 min.", "r²SCAN relaxation, 2 runs (10 atoms): 16 s (192 k-points, 6 steps) and 19 s (384 k-points, 5 steps) on 16 vCPUs.", "r²SCAN single point with band energies (10 atoms, 192 k-points, bands at 93 k-points): 19 s on 16 vCPUs (AMD EPYC).", "Together these used 24 vCPU-minutes."]}}